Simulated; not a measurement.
{"formula": "SrCr6Ge6", "space_group": "Amm2", "property": "magnetic moments under pressure", "method": {"name": "r²SCAN, from cells of slightly less and more volume with the shape and atoms relaxed, at 0 K", "program": "dft", "known_error": "In our tests of r²SCAN on three strongly magnetic metals, the net moment's fall with pressure was within 12% of the measured one in two of them, but three times too small in YFe₂, and in 29 crystals whose d ln m/d ln V was 1 or more, another meta-GGA found no magnetic order in half, and typically differed by a factor of two in the rest."}, "notes": ["r²SCAN can give V, Cr or Mn moments that are too large, or that the real metal lacks, and may then make it far too soft. In one test, on ten metals in which a third or more of the atoms were of those elements and had at least 1 μB, three bulk moduli were 24 to 43% below the measured ones, and the rest within 18%.", "The remaining notes are on the crystal's structure and ground state.", "r²SCAN puts the magnetic metals Cr, Fe and Co too low in energy beside many of their compounds, so one that has been made can seem unstable, most of all where that element is among its competing phases.", "r²SCAN can give a metal moments that are too large, or that the real one lacks, and can choose the wrong order.", "r²SCAN's large moments on Cr made several metals' volumes over 5% too large in our tests."], "caution": "The crystal's structure or ground state is in some doubt; see the notes after the results.", "structure": {"cell": {"a": 8.341, "b": 9.605, "c": 5.396}, "sites": [["Sr", "2a", 0, 0, 0], ["Cr", "4c", 0.2567, 0, 0.4819], ["Cr", "8f", 0.253, 0.2437, 0.2618], ["Ge", "4c", 0.351, 0, 0.982], ["Ge", "4d", 0, 0.1653, 0.5054], ["Ge", "4e", 0.5, 0.169, 0.5153]], "relaxed_in": "r²SCAN", "starting_structure": "a guess, made by putting other elements into a structure that a learned potential had relaxed, and scaling its cell"}, "values": {"log_moment_slope_with_log_volume": 1.09, "hydrostatic_bulk_modulus_GPa": 77.7}, "ground_state": {"method": "r²SCAN", "program": "dft", "energy_above_hull_meV_per_atom": 40, "magnetic_order": "antiferromagnetic"}, "notes_on_the_results": {"notes": ["With 2% less and more volume (steps of 0.02 in ln V), and the shape and atoms relaxed, in the same magnetic order, the pressure changes by +1.62 and −1.48 GPa, which is a bulk modulus of 77.7 GPa. Each 1% of volume changes a by 0.21%, b by 0.41% and c by 0.38%.", "The integral of the spin density's size, which is 1.64 μB per atom, changes by −2.24% when squeezed and by +2.13% when stretched, so d ln m/d ln V is 1.09.", "The remaining notes are on the crystal's structure and ground state.", "The crystal's relaxation began in space group P6/mmm with 13 atoms in the primitive cell, and didn't keep that symmetry.", "A non-collinear magnetic order, of which none was calculated, is likely to be lower."]}, "run_times": {"this_property": ["r²SCAN relaxation in a fixed cell, 6 runs (26 atoms, 224 k-points, spin-polarised): from 2.3 min (3 steps) to 4.8 min (4 steps) on 16 vCPUs (Intel Xeon), summing to 21 min."]}}